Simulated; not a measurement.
{"formula": "GaSiP3", "space_group": "Pnma", "property": "plasma frequency and Fermi velocity", "method": {"name": "r²SCAN", "program": "The DFT code and BoltzTraP2 26.3.1", "known_error": "In our tests on 28 metals, its plasma frequencies missed the measured ones by 13% in the median and were mostly too high, most of all in the magnets Fe and FeSn, at 1.7 and 2.6 times the measured."}, "notes": ["BoltzTraP2 interpolated the bands from 264 irreducible k-points. The sums over the Fermi surface are at 300 K, without spin–orbit coupling. The plasma frequency is Drude's, unscreened. All electrons are taken to have one mean free path λ, which isn't calculated. Correlations that make electrons heavier are left out."], "caution": "Some of these results are doubtful; see the notes after them.", "values": {"plasma_frequency_eV": 0.39, "rms_fermi_velocity_1e5_m_per_s": 2.1, "resistivity_times_mean_free_path_1e-16_ohm_m2": 726, "lowest_plasma_frequency_eV": 0.25, "highest_plasma_frequency_eV": 0.45, "resistivity_times_mean_free_path_along_best_axis_1e-16_ohm_m2": 547, "resistivity_times_mean_free_path_along_worst_axis_1e-16_ohm_m2": null}, "structure": {"cell": {"a": 5.83, "b": 9.997, "c": 6.263}, "sites": [["Ga", "4a", 0, 0, 0], ["Si", "4c", 0.0047, 0.25, 0.4286], ["P", "4c", 0.1165, 0.25, 0.0873], ["P", "8d", 0.1089, 0.0608, 0.6013]], "relaxed_in": "r²SCAN", "starting_structure": "a calculated one from the Alexandria database"}, "ground_state": {"method": "r²SCAN", "program": "dft", "energy_above_hull_meV_per_atom": 103, "magnetic_order": "none"}, "notes_on_the_results": {"notes": ["The plasma frequency is 0.45 eV along a, 0.44 along c and 0.25 along b, with a root mean square of 0.39. On their own k-mesh, these sums have 0.025 states per eV and atom at the Fermi level.", "The resistivity times λ is 547 × 10⁻¹⁶ Ω m² along c, 595 along a and 1600 along b, with a harmonic mean of 726. A product of over 999 isn't given as a value, since it is only rough, and the k-mesh's noise can make it far too low.", "In this method it has few carriers, whose number rests on a slight overlap of the bands, so these figures are only rough.", "The remaining notes are on the crystal's structure and ground state.", "The ground state's bands, in r²SCAN, touch or overlap only slightly, and that functional can close a real gap."]}, "run_times": {"this_property": ["r²SCAN single point with band energies, 5 runs (20 atoms, 72 k-points): from 10 s (bands at 50 k-points) to 24 s (bands at 320 k-points) on 16 vCPUs (AMD EPYC), summing to 92 s.", "BoltzTraP2, band interpolation and Boltzmann transport, 3 runs (20 atoms, 6 bands): from 2 s (50 irreducible k-points) to 2 s (264 irreducible k-points) on 4 vCPUs (AMD EPYC), summing to 6 s.", "Together these used 25 vCPU-minutes."]}}